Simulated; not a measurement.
{"formula": "K2FeP2O7", "space_group": "P-42_1m", "property": "magnetic ordering temperature, exchange couplings and magnons", "method": {"name": "r²SCAN+U (U = 2.5 eV on Fe) fit to collinear orders' energies, with a classical Monte Carlo", "program": "The DFT code and UppASD 6.0.2", "known_error": "On oxides and fluorides with a U it was mostly too low, and came within a quarter of the measured ordering temperature for 7 of 9 in our first test but only 1 of 11 in a second, where it gave 0.1 to 2 times the measured one, and it was far too high for a ferromagnetic iodide."}, "notes": ["These values belong to the calculated collinear order, which may well not be the real one, and another order would have others.", "The couplings are from the energies of collinear orders, with the relaxed crystal held. 13 runs were made, in cells of up to 48 atoms. The k-meshes have 12 to 24 points.", "The model leaves out anisotropy, which can hold a collinear order against a small gain.", "The Curie–Weiss temperature is much rougher than an ordering temperature, and can have the wrong sign where couplings compete.", "A coupling's neighbours are the number of such pairs that an atom of its first site has, on average.", "With the same couplings, quantum spins S would have mean-field and Curie–Weiss temperatures (S + 1)/S times as large as these classical ones.", "With a U the couplings and magnons may still be too strong. Classical spins order too low, which can hide that in the temperature.", "The remaining notes are on the crystal's structure and ground state.", "In our tests on oxides, the gap in r²SCAN with a U missed measured ones by 0.5 eV on average, and was about as often too wide as too narrow.", "r²SCAN+U can choose the wrong magnetic order, or give one to a crystal that really has none."], "caution": "Some of these results are doubtful; see the notes after them.", "values": {"neel_temperature_K": null, "mean_field_temperature_K": null, "curie_weiss_temperature_K": -14, "model_keeps_the_order": false, "magnon_bandwidth_meV": null, "mean_spins_with_what_they_induce_μB": {"Fe": 4.0}, "chief_couplings": [{"pair": "Fe–Fe", "distance_Å": 5.51, "neighbours": 2, "spins": "parallel", "J_meV": -0.02}, {"pair": "Fe–Fe", "distance_Å": 5.74, "neighbours": 4, "spins": "opposed", "J_meV": -0.85}, {"pair": "Fe–Fe", "distance_Å": 8.12, "neighbours": 4, "spins": "parallel", "J_meV": -0.03}]}, "structure": {"cell": {"a": 8.118, "c": 5.511}, "sites": [["K", "4e", 0.1656, 0.6656, 0.4897], ["Fe", "2a", 0, 0, 0], ["P", "4e", 0.3665, 0.8665, 0.0389], ["O", "2c", 0, 0.5, 0.863], ["O", "4e", 0.3643, 0.8643, 0.7675], ["O", "8f", 0.0763, 0.2068, 0.8385]], "relaxed_in": "r²SCAN+U (U = 2.5 eV on Fe)", "starting_structure": "a measured one from the Crystallography Open Database"}, "ground_state": {"method": "r²SCAN+U", "program": "dft", "energy_above_hull_meV_per_atom": 0, "magnetic_order": "antiferromagnetic"}, "notes_on_the_results": {"notes": ["They are fitted to E = −Σ J e·e over pairs of unit vectors, so a positive J favours parallel spins. There are 4 couplings, out to 8.1 Å, which take in those of longer bonds. Of the couplings, 1 is too small to tell from none, and taken as none. The fit misses the energies by 0.00 meV per spin, where those energies span 3.5 meV per spin.", "All of one atom's couplings add up to: Fe +3.23 meV. In such a sum each counts as positive where it favours this order. In the model, parallel spins lie 3.4 meV per spin above this order, with the structure held.", "Cooled in UppASD, the model ends in another collinear order, 0.04 meV per spin below this order. That gain is 2.6% of the cooled state's energy. In that state the Fe–Fe pairs at 5.51 Å that are parallel in this order have a mean cosine of −1.00.", "In a classical Monte Carlo (UppASD) the cooled state orders at 6.7 K, against 13 K in mean field. Since that state isn't the collinear order that was calculated, neither of its temperatures is given as a value. In one direction its order has next to no stiffness, since its layers or chains are hardly coupled or since couplings cancel, and a lone layer or chain of such spins never quite orders. So the Monte Carlo's figure is only an estimate: the temperature at which the order spreads across the finite sample that was simulated, or across one of its layers. Whether and where the real crystal orders would depend on its anisotropy and on quantum fluctuations, which are left out.", "The remaining notes are on the crystal's structure and ground state.", "Learned potentials relaxed some other structures of this formula and put them higher, and DFT didn't calculate them, so one may still be lower."]}, "run_times": {"this_property": ["r²SCAN+U single point, 3 runs (spin-polarised): from 30 s (24 atoms, 24 k-points) to 81 s (48 atoms, 12 k-points) on 4 vCPUs (AMD EPYC), summing to 2.4 min.", "r²SCAN+U single point, 10 runs (48 atoms, spin-polarised): from 18 s to 31 s (both of those: 18 k-points) on 16 vCPUs (AMD EPYC), summing to 4.0 min.", "UppASD, classical Heisenberg Monte Carlo temperature scan with the model's ground state (2 spins and 10 couplings per cell, supercells of some thousands of spins): 36 s on 16 vCPUs (AMD EPYC).", "Together these used 83 vCPU-minutes."]}}